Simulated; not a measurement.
{"formula": "NaMgCl3", "space_group": "R-3", "property": "dielectric response", "method": {"name": "r²SCAN perturbation theory, at 0 K", "program": "dft", "known_error": "In our tests against measurements, in r²SCAN, electronic permittivities of main-group and closed-shell compounds were typically 4% too high (65 crystals), and static ones under 20 were 4% off (85, mostly measured at room temperature)."}, "notes": ["The indices and the reflectance, at normal incidence, hold well below the gap and above the vibrations, and the polarisability is by Clausius and Mossotti's relation. A single permittivity is a mean over directions, and the single index and the reflectance follow from the mean electronic permittivity. The principal indices are listed lowest first, and the birefringence is their spread.", "Tensors have x along a and y in the plane of a and b, and a Born tensor is that of the atom at its site's listed position, with a row for each direction of the field.", "The listed frequencies are harmonic, at Γ and transverse, with each degenerate set given once. Stability away from Γ wasn't calculated.", "The remaining notes are on the crystal's structure and ground state.", "The gap of a halide in r²SCAN is typically 25 to 35% too narrow, by our tests."], "caution": "The crystal's structure or ground state is in some doubt; see the notes after the results.", "structure": {"cell": {"a": 6.514, "c": 18.583}, "sites": [["Na", "6c", 0, 0, 0.147], ["Mg", "6c", 0, 0, 0.3393], ["Cl", "18f", 0.0096, 0.3715, 0.9233]], "relaxed_in": "r²SCAN", "starting_structure": "a calculated one from the Materials Cloud three-dimensional crystals database, as copied in the data set Massive Atomic Diversity"}, "values": {"static_permittivity": 5.93, "electronic_permittivity": 2.58, "ionic_permittivity": 3.35, "refractive_index": 1.61, "principal_refractive_indices": [1.597, 1.612, 1.612], "birefringence": 0.015, "reflectance_below_the_gap": 0.054, "electronic_polarisability_Å3_per_formula_unit": 9.39, "static_permittivity_tensor": [[5.9, 0, 0], [0, 5.9, 0], [0, 0, 5.99]], "electronic_permittivity_tensor": [[2.6, 0, 0], [0, 2.6, 0], [0, 0, 2.55]], "born_charges_e": [{"site": "Na", "mean": 1.14, "tensor": [[1.09, 0.02, 0], [-0.02, 1.09, 0], [0, 0, 1.23]]}, {"site": "Mg", "mean": 2.09, "tensor": [[2.2, -0.02, 0], [0.02, 2.2, 0], [0, 0, 1.88]]}, {"site": "Cl", "mean": -1.08, "tensor": [[-1.18, -0.17, 0.17], [-0.17, -1.01, -0.14], [0.19, -0.15, -1.04]]}], "infrared_active_frequencies_cm-1": [112, 127, 148, 184, 196, 231, 247, 310], "permittivity_that_each_adds": [0.45, 0.49, 0.13, 0.46, 0.19, 0.0, 1.39, 0.24], "other_optical_frequencies_cm-1": [97, 101, 143, 150, 155, 167, 224, 239, 249, 284], "highest_polar_longitudinal_frequency_cm-1": 363}, "measured": ["Measured on NaMgCl3 (phase not stated): refractive index 1.604 (at 589 nm, middle principal value).", "Measured on NaMgCl3 (phase not stated): refractive index 1.586 (at 589 nm, least principal value)."], "ground_state": {"method": "r²SCAN", "program": "dft", "energy_above_hull_meV_per_atom": 6, "magnetic_order": "none"}, "notes_on_the_results": {"notes": ["Of the 3.35 that the ions add to the mean permittivity, 1.39 comes from the vibration at 247 cm⁻¹ (kinetic energy 69% Mg and 30% Cl), 0.49 from that at 127 cm⁻¹ (82% Cl and 14% Na) and 0.46 from that at 184 cm⁻¹ (59% Na and 41% Cl). The lowest vibration that adds 0.1 or more is at 112 cm⁻¹ (77% Cl and 21% Na), and adds 0.45. The polar vibrations' mean frequency, weighted by what each adds and taken over inverse squares, is 170 cm⁻¹.", "The lowest optical vibration's kinetic energy is 97% Cl, and the highest one's 82% Mg and 14% Cl.", "The structure's symmetry forbids piezoelectricity.", "The remaining notes are on the crystal's structure and ground state.", "Only estimates put some other structures of this formula higher, so one may still be lower. They rest partly on a stored DFT result in the DFT code's r²SCAN+rVV10, shifted by a fit to the scale of the DFT code's r²SCAN, and partly on structures that a learned potential relaxed, and DFT didn't."]}, "run_times": {"this_property": ["r²SCAN DFPT Γ-point phonons, permittivity and Born charges with their ground state (10 atoms, 50 k-points, further k-points of its own for the field's response): 14 s on 16 vCPUs (AMD EPYC)."]}}